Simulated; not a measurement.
{"formula": "Mg2Al2Se5", "space_group": "P-3m1", "property": "doping limits", "method": {"name": "r²SCAN+rVV10 supercells of the charged native defects, at one k-point, corrected for their size, and set against HSE06's band edges", "program": "VASP 6.6.1, with our DFT code for the band edges and the permittivity, and pydefect 0.10.1 for the correction", "known_error": "Where two crystals' limits differed by 0.75 eV or more, the one with the lower value had reached the higher measured carrier density in 26 of 26 p-type pairs, mostly against three oxides, and 36 of 47 n-type ones, and in wide gaps the limits can be too hopeful by 0.7 eV or more."}, "notes": ["The limits are from vacancies of Mg, Al and Se; interstitial Mg, Al and Se; the antisites Se on Mg, Se on Al, Mg on Se, Al on Se, Al on Mg and Mg on Al. Net charges are in brackets, with any spin. With its electrons paired, each is taken at its usual charges, or, if it has none, at growing charges of both signs, up to one that is too great for it, and beyond 4 only as far as its ions' full charges lead. Unpaired electrons are tried where one of those states has a level for them. A listed state needn't be the defect's stable one anywhere in the gap, and at a high charge may include carriers that the host traps beside it. The supercell has 63 atoms, and its images lie 10.2 Å apart. There, at one mean-value k-point, away from Γ, VASP relaxed 102 defect structures with PBEsol, and then, with r²SCAN+rVV10, each defect's best at each charge that it held. A relaxation stops, often at its first step in the second functional, once it is predicted to gain under 4 meV more in the first or 8 meV in the second, and that gain is counted. One that runs out of steps may have up to 50 meV left. The size correction (after Kumagai and Oba) uses a static permittivity of 7.3 to 10.5 by axis.", "A limit is the Fermi level at which the first of these native defects costs nothing, and says nothing of whether a dopant dissolves or is shallow.", "The remaining notes are on the crystal's structure and ground state.", "The gap in r²SCAN+rVV10 is typically 20 to 30% too narrow, by our tests."], "values": {"host_band_gap_eV": 2.13, "p_type_limit_above_valence_band_eV": 0.55, "n_type_limit_below_conduction_band_eV": 0.58, "growth_for_these_limits": "the best for each doping"}, "structure": {"cell": {"a": 3.873, "c": 16.034}, "sites": [["Mg", "2d", "1/3", "2/3", 0.099], ["Al", "2d", "1/3", "2/3", 0.67], ["Se", "1a", 0, 0, 0], ["Se", "2d", "1/3", "2/3", 0.3956], ["Se", "2d", "1/3", "2/3", 0.8126]], "relaxed_in": "r²SCAN+rVV10", "starting_structure": "a calculated one from the Materials Project"}, "ground_state": {"method": "r²SCAN+rVV10", "program": "our DFT code", "energy_above_hull_meV_per_atom": 17, "magnetic_order": "none"}, "notes_on_the_results": {"notes": ["Aligned by the mean electrostatic potential, HSE06's valence-band top lies 0.30 eV below r²SCAN+rVV10's, and its conduction-band bottom 0.02 eV above r²SCAN+rVV10's, whose gap is 1.81 eV with the supercell's settings. The chemical potentials are bounded by the crystal's competing phases, calculated in our DFT code with r²SCAN+rVV10 at 0 K. Any lower form of its own formula is ignored. These energies put the crystal 17 meV per atom above its competing phases of other formulas, which is within the functional's error, so it is taken as level with them, which narrows the chemical potentials' range or fixes them.", "p-type limit: 0.55 eV, counted from the valence-band top into the gap. With the Fermi level there, Al on Mg (+) costs nothing. This is with chemical potentials, counted from the elements at 0 K, of −2.88 eV for Mg, −2.46 eV for Al and −0.07 eV for Se, in equilibrium with solid MgSe from the Materials Project, solid MgAl₂Se₄ (structure by analogy) and solid MgSe₂ from the Materials Project. The limit depends on how stable solid MgAl₂Se₄ really is, for which only a predicted structure was used.", "In that growth, with the Fermi level at the valence-band top, the formation energies, in the order in which the donors would pin it, are −0.55 eV for Al on Mg (+), 0.11 eV for Se on Mg (2+), 0.41 eV for interstitial Al (3+), 0.36 eV for the Se vacancy (2+), 0.84 eV for interstitial Mg (2+), 2.52 eV for Mg on Se (4+), 3.33 eV for Al on Se (5+), 2.42 eV for Al on Se (3+), 3.33 eV for Al on Se (4+, spin 1/2), 1.68 eV for interstitial Al (2+, spin 1/2), 1.09 eV for Se on Mg (+, spin 1/2), 1.20 eV for Se on Al (+), 3.85 eV for Mg on Se (3+, spin 1/2), 3.06 eV for Mg on Se (2+), 3.83 eV for Al on Se (2+, spin 1/2), 2.50 eV for interstitial Mg (+, spin 1/2) and 5.00 eV for Al on Se (+). Where a defect costs more at a greater charge, by these energies it never takes that charge with the Fermi level in the gap. Al on Mg (+) has 6 Se at 2.55 to 2.61 Å, where Mg had 6 Se at 2.65 to 2.74 Å.", "n-type limit: 0.58 eV, counted from the conduction-band bottom into the gap. With the Fermi level there, Mg on Al (−) costs nothing. This is with chemical potentials, counted from the elements at 0 K, of −1.24 eV for Mg, 0.00 eV for Al and −1.70 eV for Se, in equilibrium with elemental Al, solid MgSe from the Materials Project and solid MgAl₂Se₄ (structure by analogy). The limit depends on how stable solid MgAl₂Se₄ really is, for which only a predicted structure was used.", "In that growth, with the Fermi level at the conduction-band bottom, the formation energies, in the order in which the acceptors would pin it, are −0.58 eV for Mg on Al (−), 0.33 eV for the Al vacancy (3−), 0.70 eV for the Mg vacancy (2−), 1.37 eV for Al on Se (3−), 1.24 eV for the Se vacancy (2−), 1.39 eV for the Al vacancy (2−, spin 1/2), 1.56 eV for Al on Se (2−, spin 1/2), 3.99 eV for Mg on Se (4−), 2.02 eV for interstitial Se (2−), 3.59 eV for Mg on Se (3−, spin 1/2), 5.31 eV for Se on Mg (4−), 4.70 eV for Se on Mg (3−, spin 1/2), 1.65 eV for Al on Se (−), 1.72 eV for the Se vacancy (−, spin 1/2), 3.56 eV for Mg on Se (2−, spin 1), 1.96 eV for the Mg vacancy (−, spin 1/2), 4.49 eV for Se on Mg (2−), 3.60 eV for Mg on Se (−, spin 1/2) and 5.11 eV for Se on Mg (−, spin 1/2). Where a defect costs more at a greater charge, by these energies it never takes that charge with the Fermi level in the gap. For a lower form of Mg on Se (4−) there is only a rough estimate from PBEsol, by which it would pin the Fermi level later. Mg on Al (−) has 4 Se at 2.43 to 2.61 Å, where Al had 4 Se at 2.29 to 2.47 Å.", "Se on Mg (4+), Se on Mg (3+), Se on Al (3+) and Se on Al (2+) are left out, since each doesn't hold that charge here, and takes electrons from the valence band or from distant atoms. Whether a defect holds a charge was tested only in PBEsol or r²SCAN, so a state that is left out might be held with the Fermi level between r²SCAN's band edge and HSE06's. A hole or an electron in a wide orbital that is made of a band's own states is taken to move with that band's edge from r²SCAN to HSE06. The formation energies above include that change, which is 0.04 eV for Se on Mg (4−)."]}, "run_times": {"this_property": ["Our DFT code, r²SCAN single point, 2 runs (9 atoms): 9 s (72 k-points) and 9 s (225 k-points) on 4 vCPUs (AMD EPYC).", "Our DFT code, r²SCAN single point with band energies, 2 runs (9 atoms, 72 k-points): 9 s (bands at 3 k-points) and 12 s (bands at 55 k-points) on 4 vCPUs (AMD EPYC).", "Our DFT code, HSE06 single point with band energies (9 atoms, 72 k-points, bands at 1 k-point): 37 s on 16 vCPUs (AMD EPYC).", "Our DFT code, r²SCAN single point with band energies (9 atoms, 144 k-points, bands at 4 k-points): 7 s on 4 vCPUs (AMD EPYC).", "Our DFT code, r²SCAN DFPT Γ-point phonons, permittivity and Born charges with their ground state (9 atoms, 98 k-points, 300-point k-mesh for the density and further k-points of its own for the field's response): 44 s on 16 vCPUs (AMD EPYC).", "pydefect, finite-size charge corrections, 139 runs: 2 to 4 s each on 4 vCPUs (AMD EPYC), summing to 8.4 min.", "Its runs, timed or not, include those on the perfect crystal, and any on an element, but not those behind its hull of competing phases."]}}